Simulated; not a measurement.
{"formula": "HoRh", "space_group": "Pm-3m", "property": "relaxed structure and ground state", "method": {"name": "optB86b-vdW", "program": "VASP 6.6.1", "in_general": "The crystal is relaxed with density functional theory in VASP, a plane-wave PAW code, using optB86b-vdW, a nonlocal van der Waals functional, with spin. DFT starts from a learned potential's guess (PET-MAD or PET-OMat) where that lies near the starting structure, and from the starting structure too where the guess goes far. A few collinear magnetic orders are tried wherever a moment survives, and the relaxation keeps the starting symmetry unless such an order lowers it. All this is at 0 K, for perfectly ordered crystals, without zero-point energy, spin–orbit coupling or a Hubbard U. VASP gives the energies, forces and stresses, and our own optimiser moves the atoms and the cell, with the stress corrected for the finite cutoff.", "caveats": ["Holding 4f in the core can leave false steps in formation energy against La and Lu, which keep it in the valence. We haven't measured them in optB86b-vdW. A frozen 4f shell overstates the lanthanides' contraction. In our r²SCAN tests against measured cells, insulators' volumes were typically 2% too large with Pr or Nd and 1 to 2% too small with Dy to Tm, against 0.5% too large with Y, La or Lu.", "Our PAW files hold the 4f electrons of Ho in the core, as those of a trivalent ion, so its 4f moments and levels are left out unless a method treats that shell by name."]}, "notes": ["Ho is calculated as trivalent, with its 4f electrons held in the core, so their moment and levels are left out.", "Holding 4f in the core can leave false steps in formation energy against La and Lu, which keep it in the valence. We haven't measured them in optB86b-vdW. A frozen 4f shell overstates the lanthanides' contraction. In our r²SCAN tests against measured cells, insulators' volumes were typically 2% too large with Pr or Nd and 1 to 2% too small with Dy to Tm, against 0.5% too large with Y, La or Lu."], "values": {"volume_Å3_per_atom": 19.25, "density_g_per_cm3": 11.55, "formation_energy_eV_per_atom": -0.92, "band_gap_eV": 0.0, "magnetic_order_without_4f_moments": "none"}, "structure": {"cell": {"a": 3.377}, "sites": [["Ho", "1a", 0, 0, 0], ["Rh", "1b", 0.5, 0.5, 0.5]], "relaxed_in": "optB86b-vdW", "starting_structure": "a measured one from the Crystallography Open Database", "before_relaxation": {"space_group": "Pm-3m", "cell": {"a": 3.377}, "sites": [["Ho", "1a", 0, 0, 0], ["Rh", "1b", 0.5, 0.5, 0.5]]}}, "measured": ["Measured at an unlisted temperature: a = 3.377 Å (Chamard-Bois et al., Solid State Communications 10, 685, 1972; COD 1523385). The relaxed volume is the same."], "notes_on_the_results": {"notes": ["Relaxed HoRh: space group Pm-3m, 2 atoms in the primitive cell, 19.25 Å³ per atom, 11.55 g/cm³", "Neighbours: Ho has 8 Rh at 2.92 Å and 6 Ho at 3.38 Å. Rh has 8 Ho at 2.92 Å and 6 Rh at 3.38 Å.", "Formation energy: −0.920 eV per atom, from hcp Ho (space group P6_3/mmc) and fcc Rh (space group Fm-3m).", "Magnetism: no moments. No lower state came from starting with parallel spins. Ho's 4f moment is left out, since its 4f electrons are held in the core.", "Band gap (optB86b-vdW): none, so it is a metal. The density of states at the Fermi level, averaged over about 0.1 eV, is 0.46 per eV per atom."]}, "run_times": {"this_calculation": ["VASP, optB86b-vdW single point, 3 runs (2 atoms, light settings): from 17 s (11×11×11 k-mesh, spin-polarised) to 36 s (11×11×11 k-mesh) on 16 vCPUs, summing to 77 s.", "The learned potential PET-OMat, finite-difference Hessian to precondition DFT's relaxation, 2 runs (2 atoms): 6 to 8 s each on 4 vCPUs (AMD EPYC).", "VASP, optB86b-vdW relaxation, 2 runs (2 atoms, 3 steps): 34 s (1,372 k-points) and 41 s (2,916 k-points) on 16 vCPUs (Intel Xeon).", "VASP, optB86b-vdW single point with band energies (2 atoms, 1,024 k-points, bands at 118 k-points): 44 s on 16 vCPUs (AMD EPYC).", "Together these used 53 vCPU-minutes."]}}